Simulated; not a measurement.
{"formula": "Na2(NH3)8P3H3", "space_group": "P2_1/m", "property": "spin–orbit splittings at the band edges", "method": {"name": "r²SCAN with spin–orbit coupling", "program": "dft", "known_error": "In our tests on 11 semiconductors with no atom heavier than tellurium, r²SCAN's split-off energies were typically 5% under the measured ones (in Carrier and Wei, arXiv:cond-mat/0403409), while its gaps are usually too narrow, and its spin splittings have had only one test against measurement (Sakano et al., arXiv:1205.3005)."}, "notes": ["The bands, and so the gap, were made self-consistent with spin–orbit coupling, with no atom moved.", "The crystal has an inversion, which with time reversal keeps every level twofold, so no band's spins are split.", "Coordinates of k are in the reciprocal axes of the conventional cell.", "The remaining notes are on the crystal's structure and ground state.", "In a crystal of molecules, the gap in r²SCAN+rVV10 was typically 35 to 45% narrower than by G₀W₀ in our tests."], "structure": {"cell": {"a": 7.223, "b": 10.07, "c": 10.408, "beta": 95.47}, "sites": [["Na", "2e", 0.1253, 0.25, 0.0024], ["Na", "2e", 0.1637, 0.25, 0.5483], ["P", "2e", 0.4853, 0.25, 0.2583], ["P", "4f", 0.333, 0.0668, 0.2026], ["N", "2e", 0.4221, 0.25, 0.7208], ["N", "2e", 0.783, 0.25, 0.9943], ["N", "2e", 0.8674, 0.25, 0.6548], ["N", "2e", 0.9847, 0.25, 0.3328], ["N", "4f", 0.1458, 0.0611, 0.8501], ["N", "4f", 0.2393, 0.0095, 0.5358], ["H", "2e", 0.3526, 0.25, 0.8012], ["H", "2e", 0.4537, 0.25, 0.3915], ["H", "2e", 0.7248, 0.25, 0.0799], ["H", "2e", 0.7625, 0.25, 0.5823], ["H", "2e", 0.844, 0.25, 0.3084], ["H", "4f", 0.0353, 0.0019, 0.8655], ["H", "4f", 0.035, 0.1704, 0.2862], ["H", "4f", 0.1577, 0.6693, 0.2902], ["H", "4f", 0.1385, 0.0747, 0.7529], ["H", "4f", 0.1469, 0.5665, 0.5373], ["H", "4f", 0.263, 0.0066, 0.8725], ["H", "4f", 0.2715, 0.6697, 0.0554], ["H", "4f", 0.2907, 0.0052, 0.4477], ["H", "4f", 0.3476, 0.513, 0.6026], ["H", "4f", 0.4441, 0.0378, 0.0995], ["H", "4f", 0.5054, 0.1679, 0.7281]], "relaxed_in": "r²SCAN+rVV10", "starting_structure": "a measured one from the Crystallography Open Database"}, "values": {"r²SCAN_gap_without_the_coupling_eV": 2.75, "r²SCAN_gap_with_the_coupling_eV": 2.75, "valence_top_at": "near k = (0.42, 0, −0.42)", "conduction_bottom_at": "near k = (0.17, 0, 0.21)", "valence_spin_splitting_meV": 0, "valence_spin_splitting_coefficient_α_eV_Å": 0, "conduction_spin_splitting_meV": 0, "conduction_spin_splitting_coefficient_α_eV_Å": 0}, "ground_state": {"method": "r²SCAN+rVV10", "program": "dft", "energy_above_hull_meV_per_atom": 0, "magnetic_order": "none"}, "notes_on_the_results": {"notes": ["Without the coupling, neither edge is a threefold level that lies clear of the other bands, so no split-off energy is given.", "The remaining notes are on the crystal's structure and ground state.", "Its volume ends 7% smaller than in the measured structure from which it began. The calculation leaves out thermal and zero-point expansion."]}, "run_times": {"this_property": ["r²SCAN single point, 2 runs (80 atoms): 6 s (16 k-points) and 19 s (54 k-points) on 16 vCPUs.", "r²SCAN single point with band energies, 3 runs (80 atoms, 16 k-points): from 11 s (bands at 33 k-points) to 25 s (bands at 61 k-points) on 16 vCPUs, summing to 47 s.", "r²SCAN+SOC single point with band energies (80 atoms, 16 k-points, with a search for the band edges over many further k-points): 22 s on 16 vCPUs (AMD EPYC).", "Together these used 25 vCPU-minutes."]}}